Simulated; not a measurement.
{"material": "amorphous Al₇₆Si₁₂Zr₁₂ oxide", "nominal_atomic_percent": {"Al": 29.01, "O": 61.83, "Si": 4.58, "Zr": 4.58}, "how_its_cells_were_made": "The learned potential PET-MAD-S 1.6 cooled 6 melts of about 99 atoms (starting temperature 2900 to 3500 K) at 64 to 77 K/ps, with its pressure corrected to DFT's, to 45% of their starting temperature, and then to 300 K in a few ps. VASP, in r²SCAN+rVV10 without spin, then relaxed each glass's atoms and volume at 0 K. Springs kept the hot anions from pairing. So fast a quench leaves more disorder than a real glass has, and the composition may really crystallise or unmix.", "cell": "Number 4 of 6. One cell's values scatter about the glass's.", "atoms_in_the_cell": {"Al": 28, "O": 60, "Si": 5, "Zr": 4}, "structure": {"method": "A learned potential's quench, last relaxed in r²SCAN+rVV10 by our DFT code.", "cubic_cell_side_angstrom": 10.24, "positions_angstrom": {"Al": [[3.5, 2.58, 2.08], [3.91, 1.97, 9.72], [4.56, 5.19, 1.15], [1.15, 6.47, 3.87], [4.29, 9.67, 3.49], [7.71, 6.05, 0.31], [10.12, 5.47, 1.58], [2.24, 9.95, 1.09], [1.0, 3.54, 4.04], [6.42, 3.15, 10.11], [0.81, 2.71, 0.99], [10.01, 0.27, 2.67], [2.88, 7.41, 1.42], [2.36, 1.23, 4.74], [5.91, 1.28, 1.9], [9.74, 3.17, 8.7], [5.55, 8.59, 10.24], [4.71, 5.33, 6.74], [3.14, 7.49, 8.61], [0.22, 7.78, 9.64], [5.32, 6.79, 3.8], [1.79, 5.03, 9.37], [9.53, 10.18, 7.79], [6.36, 0.59, 8.25], [8.55, 0.96, 0.16], [2.42, 0.15, 8.47], [8.24, 7.47, 7.29], [3.68, 4.33, 4.27]], "O": [[8.05, 0.47, 8.77], [3.02, 1.83, 8.09], [0.76, 0.05, 8.66], [3.26, 5.31, 10.23], [4.21, 1.03, 2.58], [4.37, 2.99, 5.16], [3.29, 0.32, 10.03], [4.69, 8.23, 4.51], [6.07, 9.91, 1.06], [1.09, 0.89, 1.66], [9.85, 2.09, 10.1], [1.77, 2.43, 5.9], [9.44, 6.8, 0.5], [7.56, 4.78, 4.33], [8.92, 9.87, 1.24], [2.32, 2.5, 3.48], [4.93, 2.55, 0.85], [6.71, 7.94, 6.64], [3.35, 4.35, 7.23], [7.13, 7.17, 3.61], [1.57, 6.4, 2.15], [8.34, 4.83, 1.52], [4.51, 6.65, 2.22], [0.43, 4.47, 0.09], [2.53, 2.71, 0.55], [9.33, 9.03, 3.54], [4.7, 5.6, 4.95], [6.36, 2.51, 3.17], [7.85, 6.15, 8.6], [6.19, 4.6, 7.21], [6.1, 4.9, 0.28], [6.84, 7.57, 0.76], [1.19, 3.72, 8.18], [8.81, 6.7, 5.81], [8.98, 1.58, 3.0], [3.96, 7.8, 10.18], [1.96, 4.98, 4.48], [7.89, 3.6, 9.09], [1.12, 7.88, 4.88], [3.08, 9.02, 7.66], [5.89, 0.4, 6.58], [7.49, 2.33, 5.7], [4.32, 6.86, 7.46], [1.49, 8.48, 0.46], [8.92, 4.25, 7.06], [3.11, 8.98, 2.33], [5.63, 9.29, 8.67], [5.58, 2.04, 8.89], [9.59, 1.91, 7.31], [0.96, 0.2, 4.28], [6.22, 10.12, 3.48], [0.31, 3.76, 2.41], [3.79, 0.29, 5.01], [9.52, 9.57, 6.14], [9.73, 3.27, 4.82], [9.31, 8.36, 8.39], [4.04, 4.19, 2.56], [9.68, 6.09, 3.45], [1.52, 6.71, 8.79], [7.34, 2.0, 0.91]], "Si": [[2.38, 3.09, 7.23], [0.11, 9.12, 4.86], [8.3, 6.19, 4.38], [7.58, 4.7, 7.91], [8.92, 2.84, 6.14]], "Zr": [[8.19, 3.36, 2.99], [5.74, 1.65, 4.94], [7.47, 8.88, 2.33], [4.97, 8.76, 6.57]]}}, "density": {"method": "The volume that VASP's r²SCAN+rVV10 gave after the learned potential's quench.", "known_error": "It was 4% from the measured density (root mean square) in 45 oxide glasses and dense films.", "g_per_cm3": 3.43}, "thermal_conductivity": {"method": "Calculated by the harmonic theory of Allen and Feldman, in r²SCAN+rVV10 without spin, by our plane-wave PAW DFT code. That relaxed the cell's atoms again at its volume, to 0.003 eV/Å, and found its force constants by perturbation theory, at 500 eV and Γ. They were interpolated to 4×4×4 wavevectors, with the long-ranged forces of the Born charges. A mode's diffusivity sums its couplings to the others by the heat flux, and we gave that sum's delta function a Gaussian's standard deviation of 1.5 meV, which is four spacings of the lower half of the modes. The modes have Bose–Einstein statistics, and the structure is frozen at every temperature. Anharmonicity, the long free paths of sound waves, any electrons' heat and a film's interfaces are left out.", "known_error": "It usually reads low, and it failed its check on films. For about 55 bulk oxide glasses at room temperature, it gave a median 0.8 of the measured value, and 0.65 to 1.1 for eight in ten. About a quarter of those were measured as diffusivities, which we multiplied by our own heat capacities. For 19 oxide and nitride films the median was 0.8 too, but that range was 0.5 to 1.6, and it predicted the changes between one laboratory's films no better than assuming none. In–Zn and In–Ga–Zn oxides read 0.45 to 0.75, and no oxide of Hf or Zr could be checked. Other temperatures are nearly unchecked, and the cold values can be much lower still, as Si₃N₄'s was at 100 K.", "at_300_k_w_per_m_k": 1.34, "along_x_y_and_z_at_300_k_w_per_m_k": [1.39, 1.38, 1.25], "by_temperature_w_per_m_k": {"100 K": 0.536, "150 K": 0.831, "200 K": 1.05, "250 K": 1.22, "300 K": 1.34, "400 K": 1.49, "500 K": 1.58, "600 K": 1.64}}, "dielectric_response": {"method": "Perturbation theory in r²SCAN+rVV10 by our DFT code, on a shifted 2×2×2 mesh, with the ions' part from the harmonic modes at Γ. One soft mode can dominate that part in a cell.", "known_error": "These weren't themselves checked against measurements. In 356 oxide cells both constants were a median 2% above those of a method in VASP, whose static constant erred by about 25% against measured oxides. That one was 1.6 to 1.8 times too high for five of nine films with much La or Zr, and only 0.4 to 0.6 of the four highest measured constants, those of Nb₂O₅, SrTa₂O₆, LaLuO₃ and a bismuth borate.", "electronic_dielectric_constant": 2.99, "static_dielectric_constant": 10.8, "mean_born_charges_e": {"Al": 2.84, "O": -1.91, "Si": 3.31, "Zr": 4.64}}, "run_times": ["r²SCAN+rVV10 relaxation, perturbation theory with a field and Allen–Feldman sums in our DFT code (97 atoms): 334 s on 16 vCPUs (AMD EPYC)."]}